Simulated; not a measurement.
{"formula": "ThPa2Fe", "space_group": "Cmcm", "property": "electric field gradients and quadrupole couplings", "method": {"name": "r²SCAN", "program": "dft", "known_error": "In our tests on 74 crystals, 83 quadrupole couplings of various elements lay typically 10% from the measured ones, and within 25% four times in five, though small ones can be far off."}, "notes": ["The gradients are for atoms at rest. Vzz is the tensor's principal value of largest size. A coupling is the size of eQVzz/h, for the isotope's tabulated quadrupole moment Q (Stone, IAEA, INDC(NDS)-0833, 2021).", "Spin–orbit coupling is left out, which can move the gradients at and beside Th and Pa. In our tests it moved some heavy elements' by next to nothing, and Bi's in Bi₂Se₃ by over half.", "We haven't compared a gradient at Th with measurement, so the known error doesn't cover it.", "The remaining notes are on the crystal's structure and ground state.", "Few compounds of Pa have been made, so a missing competing phase is likelier than usual.", "r²SCAN puts the magnetic metals Cr, Fe and Co too low in energy beside many of their compounds, so one that has been made can seem unstable, most of all where that element is among its competing phases.", "DFT can miss strong correlation in the 5f bands of protactinium, so the real states at the Fermi level may be quite different."], "caution": "Some of these results are doubtful; see the notes after them.", "structure": {"cell": {"a": 3.497, "b": 11.268, "c": 9.363}, "sites": [["Th", "4c", 0, 0.0865, 0.25], ["Pa", "8f", 0, 0.3612, 0.0613], ["Fe", "4c", 0, 0.8099, 0.25]], "relaxed_in": "r²SCAN", "starting_structure": "a calculated one from the Alexandria database"}, "values": {"sites": {"Th": {"Vzz_1e21_V_per_m2": -45.9, "asymmetry": 0.38, "Vzz_axis": "along b (towards a neighbouring Fe)", "isotope": "229Th", "quadrupole_coupling_size_MHz": 3455, "highest_NQR_line_MHz": 1009}, "Pa": {"Vzz_1e21_V_per_m2": null}, "Fe": {"Vzz_1e21_V_per_m2": -5.72, "asymmetry": 0.81}}}, "ground_state": {"method": "r²SCAN", "program": "dft", "energy_above_hull_meV_per_atom": 3, "magnetic_order": "none"}, "notes_on_the_results": {"notes": ["In 10²¹ V/m², Vzz comes out as −13.6 (asymmetry 0.18) at Pa. That isn't given as a value, since the f shell may be partly filled, and this calculation can't be relied on for which of its orbitals are filled.", "At Fe, a coarser mesh of k-points may change the gradient by up to a quarter, or by 0.04 × 10²¹ V/m² where it is small.", "Where the asymmetry is near 1, Vzz's sign and axis say little."]}, "run_times": {"this_property": ["r²SCAN single point with electric field gradients, 2 runs (8 atoms): 45 s (1,080 k-points) and 81 s (2,304 k-points) on 16 vCPUs (Intel Xeon)."]}}